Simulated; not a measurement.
{"formula": "As2O5", "space_group": "P2_12_12_1", "property": "relaxed structure and ground state", "method": {"name": "SCAN", "program": "VASP 6.6.1", "in_general": "The crystal is relaxed with density functional theory in VASP, a plane-wave PAW code, using SCAN, a meta-GGA functional, with spin. DFT starts from a learned potential's guess (PET-MAD or PET-OMat) where that lies near the starting structure, and from the starting structure too where the guess goes far. A few collinear magnetic orders are tried wherever a moment survives, and the relaxation keeps the starting symmetry unless such an order lowers it. All this is at 0 K, for perfectly ordered crystals, without zero-point energy, spin–orbit coupling, a Hubbard U or long-range dispersion forces. VASP gives the energies, forces and stresses, and our own optimiser moves the atoms and the cell, with the stress corrected for the finite cutoff."}, "structure": {"cell": {"a": 4.638, "b": 8.405, "c": 8.727}, "sites": [["As", "4a", 0.1109, 0.0343, 0.2814], ["As", "4a", 0.1212, 0.6512, 0.9033], ["O", "4a", 0.0471, 0.0033, 0.4712], ["O", "4a", 0.0844, 0.3196, 0.5349], ["O", "4a", 0.1524, 0.1119, 0.7466], ["O", "4a", 0.1869, 0.5251, 0.329], ["O", "4a", 0.2153, 0.2255, 0.2506]], "relaxed_in": "SCAN", "starting_structure": "a measured one from the Crystallography Open Database", "before_relaxation": {"space_group": "P2_12_12_1", "cell": {"a": 4.626, "b": 8.45, "c": 8.646}, "sites": [["As", "4a", 0.116, 0.0326, 0.2836], ["As", "4a", 0.1216, 0.6525, 0.9015], ["O", "4a", 0.05, 0.0061, 0.4743], ["O", "4a", 0.0951, 0.3166, 0.5403], ["O", "4a", 0.1329, 0.1061, 0.7547], ["O", "4a", 0.1683, 0.5155, 0.3324], ["O", "4a", 0.2112, 0.2257, 0.251]]}}, "values": {"volume_Å3_per_atom": 12.15, "density_g_per_cm3": 4.49, "formation_energy_eV_per_atom": -1.208, "band_gap_eV": 2.47, "least_direct_gap_eV": 2.47, "magnetic_order": "none"}, "measured": ["Measured at an unlisted temperature: a = 4.626 Å, b = 8.450 Å and c = 8.646 Å (Jansen, Angewandte Chemie, 1977; COD 9012846). The relaxed volume is 0.7% larger. In the measured cell, the relaxed fractional coordinates put every atom within 0.13 Å of its measured place."], "notes_on_the_results": {"notes": ["Relaxed As₂O₅: space group P2_12_12_1, 28 atoms in the primitive cell, 12.15 Å³ per atom, 4.49 g/cm³", "Neighbours: As1 has 4 O (1 at 1.68, 1 at 1.69 and 2 at 1.70 Å) [AsO₄ tetrahedron, angles 100 to 119°]. As2 has 6 O at 1.79 to 1.85 Å [AsO₆ octahedron, angles 83 to 97°]. O1, O2, O3, O4 and O5 have 2 As at 1.68 to 1.85 Å (122 to 135° apart).", "Formation energy: −1.208 eV per atom, from grey As (space group R-3m) and O₂ molecules.", "Magnetism: no moments survive from a start with parallel spins.", "Band gap (SCAN): 2.47 eV, direct, at Γ. The valence bands are as high at a point near k = (0, 0.33, 0.08), to within 0.01 eV. Here k is in the reciprocal axes of the conventional cell."]}, "run_times": {"this_calculation": ["VASP, SCAN single point (28 atoms, 16 k-points, spin-polarised, light settings): 14 min on 4 vCPUs (AMD EPYC).", "VASP, SCAN single point (28 atoms, 60 k-points): 3.6 min on 16 vCPUs (Intel Xeon).", "The learned potential PET-OMat, finite-difference Hessian to precondition DFT's relaxation (28 atoms): 12 s on 4 vCPUs (AMD EPYC).", "VASP, SCAN relaxation (28 atoms, 16 k-points, 11 steps): 24 min on 16 vCPUs (AMD EPYC).", "VASP, SCAN single point with band energies (28 atoms, 45 k-points, bands at 65 k-points): 11 min on 16 vCPUs (Intel Xeon).", "Together these used 11 vCPU-hours."]}}